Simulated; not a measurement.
{"material": "amorphous Si₀.₇Y₀.₃O₁.₈₅ on GaAs", "family": "amorphous insulators on silicon, germanium and other cubic channels", "design": {"channel": "GaAs", "host": "Si", "guest": "Y", "share": 0.3, "nitrogen": 0}, "what": "one periodic stack of amorphous Si₀.₇Y₀.₃O₁.₈₅ and GaAs(001), with two interfaces", "formula": "Ga48Y14As40O99Si33", "method": "A stack is periodic, with two abrupt interfaces on GaAs(001), and has no native oxide, interlayer, hydrogen or fixed charge. Both of the channel's faces end in Ga. The insulator has just enough extra anions to take the electrons of the faces' cut bonds. The insulator was melted and quenched between the faces by the learned potential PET-MAD, with every mass set to 25 u, under restraints that keep the channel whole, its back bonds free of anions, the anions apart and the film unpolarised. Then r²SCAN relaxed it for up to about eight steps at one k-point, with the channel's inner planes held, and lined up the two sides by the potentials at their atoms. The insulator's edges are medians over 6 cells of the glass alone, which PET-MAD quenched and r²SCAN relaxed. They are from PBE0 with 1/ε∞ of exact exchange, in one snapshot of PET-MAD's zero-point and 300 K vibrations. The channel's edges are HSE06's at r²SCAN's lattice, with the valence edge raised as spin–orbit coupling raises r²SCAN's. The code is our DFT code, but for the channel's lattice and spin–orbit shift and the glass's ε∞, which are VASP's.", "check_against_measurements": {"summary": "This method failed its check, against internal photoemission from one group on 12 channels and photoemission from seven groups on silicon. Between channels, a change in the insulator's conduction edge over the channel's valence edge was 0.68 eV off (root mean square), where 0.5 was allowed and predicting no change gives 0.70. A change of insulator was 0.69 eV off for electrons, against 0.64, and 0.87 for holes, against 0.92. Without silica, both were about twice as far off as predicting no change. Against internal photoemission, the conduction edges of insulators other than silica lay 0.5 eV too low on silicon, on average, and 0.5 eV too high on germanium. Barriers for holes were 0.7 eV too high on average, and Al₂O₃'s and HfO₂'s on silicon 0.9 to 2.3 eV too high. Nine of the alloy channels weren't compared, SiGe among them. The channel's gap, which the barrier for electrons subtracts, is unchecked, as are the density, the permittivity and the bonds.", "properties": {}}, "caveats": ["The potential feels no long-range field, and it sets where the ions near the interface end up, and so the interface's dipole. Melting eight pairs again in r²SCAN moved their mean barriers by up to 0.7 eV, and the standard errors leave that out.", "A stack has a gap if r²SCAN gives it over 0.3 eV at its one k-point. The others are averaged in, and the mean is unsound if they are the majority.", "By our own rule, a cell is partly crystallised if its cations' strongest Bragg peak is over half a perfect crystal's. Glassy ones have 0.15 to 0.4 of it, and some lie between.", "The hybrid's gaps of these glasses can miss those of real films by about 2 eV either way. Silica's is 9.9 eV against a measured 8.9 (Afanas'ev and Stesmans, 2000)."], "this_stack": {"electron_barrier_ev": 2.557, "hole_barrier_ev": 4.023, "r2scan_gap_at_one_k_point_ev": 1.656}, "mean_of_all_stacks": {"electron_barrier_ev": 2.963, "hole_barrier_ev": 3.616, "percent_with_a_gap": 100.0}, "partly_crystallised": false, "strongest_bragg_peak_of_the_cations": 0.235, "mean_atom_of_the_channel_faces": {"bonds_to_insulator_anions": 2.0, "bonds_to_insulator_cations": 0.062, "bonds_along_the_face": 0.0, "share_with_under_four_bonds": 0.062}, "largest_force_left_ev_angstrom": 0.053, "quench_ps": 13.8, "structure_from_learned_potential": {"lattice_angstrom": [[11.336, 0.0, 0.0], [0.0, 11.336, 0.0], [0.0, 0.0, 32.987]], "sites_fractional": [["Ga", 0.9604, 0.9963, 0.4342], ["Ga", 0.2701, 0.2559, 0.4363], ["Ga", 0.9737, 0.4749, 0.4392], ["Ga", 0.2701, 0.7687, 0.4327], ["Ga", 0.5035, 0.9849, 0.4242], ["Ga", 0.7503, 0.2955, 0.4283], ["Ga", 0.5506, 0.5464, 0.4346], ["Ga", 0.7469, 0.7514, 0.4219], ["As", 0.1245, 0.3708, 0.3943], ["As", 0.3723, 0.1199, 0.3883], ["As", 0.1148, 0.8771, 0.3935], ["As", 0.3805, 0.6257, 0.3918], ["As", 0.6216, 0.398, 0.3835], ["As", 0.8627, 0.1362, 0.3888], ["As", 0.6237, 0.8708, 0.3786], ["As", 0.8843, 0.619, 0.3887], ["Ga", 0.0027, 0.2503, 0.3464], ["Ga", 0.2461, 0.9964, 0.3458], ["Ga", 0.0042, 0.748, 0.3458], ["Ga", 0.2473, 0.4974, 0.3479], ["Ga", 0.4974, 0.2508, 0.3453], ["Ga", 0.752, 0.0052, 0.3426], ["Ga", 0.4934, 0.7442, 0.342], ["Ga", 0.7572, 0.5076, 0.3425], ["As", 0.125, 0.125, 0.3007], ["As", 0.375, 0.375, 0.3007], ["As", 0.125, 0.625, 0.3007], ["As", 0.375, 0.875, 0.3007], ["As", 0.625, 0.125, 0.3007], ["As", 0.875, 0.375, 0.3007], ["As", 0.625, 0.625, 0.3007], ["As", 0.875, 0.875, 0.3007], ["Ga", 0.0, 0.0, 0.2577], ["Ga", 0.25, 0.25, 0.2577], ["Ga", 0.0, 0.5, 0.2577], ["Ga", 0.25, 0.75, 0.2577], ["Ga", 0.5, 0.0, 0.2577], ["Ga", 0.75, 0.25, 0.2577], ["Ga", 0.5, 0.5, 0.2577], ["Ga", 0.75, 0.75, 0.2577], ["As", 0.125, 0.375, 0.2148], ["As", 0.375, 0.125, 0.2148], ["As", 0.125, 0.875, 0.2148], ["As", 0.375, 0.625, 0.2148], ["As", 0.625, 0.375, 0.2148], ["As", 0.875, 0.125, 0.2148], ["As", 0.625, 0.875, 0.2148], ["As", 0.875, 0.625, 0.2148], ["Ga", 0.0, 0.25, 0.1718], ["Ga", 0.25, 0.0, 0.1718], ["Ga", 0.0, 0.75, 0.1718], ["Ga", 0.25, 0.5, 0.1718], ["Ga", 0.5, 0.25, 0.1718], ["Ga", 0.75, 0.0, 0.1718], ["Ga", 0.5, 0.75, 0.1718], ["Ga", 0.75, 0.5, 0.1718], ["As", 0.125, 0.125, 0.1289], ["As", 0.375, 0.375, 0.1289], ["As", 0.125, 0.625, 0.1289], ["As", 0.375, 0.875, 0.1289], ["As", 0.625, 0.125, 0.1289], ["As", 0.875, 0.375, 0.1289], ["As", 0.625, 0.625, 0.1289], ["As", 0.875, 0.875, 0.1289], ["Ga", 0.0105, 0.9926, 0.0861], ["Ga", 0.2582, 0.2442, 0.0855], ["Ga", 0.9982, 0.4988, 0.0855], ["Ga", 0.255, 0.7457, 0.0862], ["Ga", 0.5018, 0.0003, 0.0855], ["Ga", 0.7514, 0.2553, 0.0842], ["Ga", 0.5099, 0.4929, 0.0846], ["Ga", 0.7543, 0.7466, 0.0887], ["As", 0.1347, 0.377, 0.0424], ["As", 0.3881, 0.1266, 0.0401], ["As", 0.1428, 0.8732, 0.042], ["As", 0.3817, 0.62, 0.0448], ["As", 0.6419, 0.3841, 0.0366], ["As", 0.8845, 0.1239, 0.0448], ["As", 0.6382, 0.8755, 0.0467], ["As", 0.873, 0.628, 0.0445], ["Ga", 0.0511, 0.2074, 0.0105], ["Ga", 0.2636, 0.0013, 0.9968], ["Ga", 0.9938, 0.7636, 0.0059], ["Ga", 0.2892, 0.4701, 0.0017], ["Ga", 0.5036, 0.267, 0.9965], ["Ga", 0.7919, 0.9675, 0.0066], ["Ga", 0.5184, 0.7448, 0.0072], ["Ga", 0.7358, 0.5519, 0.9919], ["O", 0.6585, 0.3332, 0.5589], ["Si", 0.3895, 0.8403, 0.4992], ["O", 0.3576, 0.9255, 0.5372], ["Si", 0.1822, 0.4516, 0.9182], ["O", 0.4512, 0.2512, 0.516], ["O", 0.7569, 0.7834, 0.8393], ["Si", 0.4168, 0.8974, 0.9357], ["Si", 0.3717, 0.7328, 0.6278], ["O", 0.2171, 0.8065, 0.8365], ["O", 0.4166, 0.3229, 0.4412], ["O", 0.5801, 0.187, 0.9556], ["O", 0.4231, 0.8599, 0.9843], ["O", 0.7766, 0.4388, 0.743], ["O", 0.2312, 0.4938, 0.5207], ["O", 0.5479, 0.3, 0.6244], ["O", 0.5103, 0.4747, 0.4861], ["O", 0.5105, 0.7731, 0.5143], ["O", 0.0027, 0.2335, 0.5236], ["O", 0.298, 0.985, 0.9401], ["Si", 0.7381, 0.9736, 0.4795], ["O", 0.7224, 0.4207, 0.8549], ["O", 0.1545, 0.4089, 0.7764], ["O", 0.803, 0.6704, 0.7188], ["O", 0.7288, 0.8858, 0.5186], ["Y", 0.3674, 0.1241, 0.8166], ["O", 0.2274, 0.6174, 0.7439], ["O", 0.5953, 0.6312, 0.9727], ["O", 0.6271, 0.5083, 0.6026], ["O", 0.7572, 0.0304, 0.955], ["O", 0.9955, 0.5415, 0.7396], ["Y", 0.4455, 0.5907, 0.9243], ["O", 0.8126, 0.0897, 0.4872], ["Si", 0.6189, 0.6477, 0.6031], ["Si", 0.5482, 0.1876, 0.7197], ["O", 0.3505, 0.2087, 0.8845], ["O", 0.5015, 0.868, 0.7153], ["Y", 0.7333, 0.2603, 0.6197], ["O", 0.0797, 0.0484, 0.7364], ["O", 0.5715, 0.3105, 0.745], ["O", 0.5616, 0.9171, 0.5732], ["O", 0.9009, 0.0034, 0.7847], ["O", 0.8928, 0.8673, 0.9852], ["O", 0.9702, 0.0418, 0.5845], ["Si", 0.8445, 0.0393, 0.9111], ["O", 0.1447, 0.1141, 0.9801], ["O", 0.8353, 0.0965, 0.6485], ["O", 0.9031, 0.6696, 0.8897], ["Y", 0.8744, 0.7655, 0.6559], ["Si", 0.8395, 0.0249, 0.6024], ["O", 0.2034, 0.212, 0.8193], ["Si", 0.1234, 0.5441, 0.7641], ["O", 0.0994, 0.6696, 0.5474], ["O", 0.8404, 0.6089, 0.7935], ["O", 0.8688, 0.9048, 0.8962], ["O", 0.3194, 0.955, 0.7814], ["Si", 0.623, 0.8244, 0.5417], ["O", 0.4252, 0.4258, 0.5705], ["Si", 0.1026, 0.1408, 0.5058], ["O", 0.0026, 0.2254, 0.779], ["Si", 0.8539, 0.5604, 0.7469], ["Si", 0.8727, 0.795, 0.8661], ["O", 0.2131, 0.2175, 0.4882], ["O", 0.4748, 0.6764, 0.5985], ["Si", 0.1091, 0.0151, 0.5871], ["O", 0.8234, 0.8928, 0.448], ["O", 0.1455, 0.308, 0.5832], ["Y", 0.393, 0.5729, 0.5294], ["O", 0.2131, 0.8971, 0.6996], ["O", 0.662, 0.1752, 0.6879], ["Si", 0.1187, 0.7338, 0.5904], ["O", 0.2494, 0.5383, 0.9511], ["O", 0.1661, 0.0646, 0.6281], ["O", 0.5708, 0.0747, 0.7531], ["O", 0.8635, 0.3688, 0.4603], ["O", 0.0261, 0.3626, 0.8403], ["Si", 0.5542, 0.3894, 0.5871], ["O", 0.055, 0.0425, 0.4758], ["Si", 0.09, 0.9104, 0.7244], ["Si", 0.962, 0.1048, 0.7583], ["O", 0.5374, 0.974, 0.9256], ["O", 0.0375, 0.6825, 0.9605], ["O", 0.3861, 0.8971, 0.4539], ["Si", 0.3984, 0.3395, 0.8802], ["Y", 0.7928, 0.2501, 0.5213], ["O", 0.9662, 0.1075, 0.9133], ["Si", 0.341, 0.8723, 0.8215], ["O", 0.6036, 0.4849, 0.6912], ["O", 0.6791, 0.7002, 0.6434], ["Y", 0.6005, 0.6917, 0.8128], ["O", 0.8664, 0.1455, 0.7241], ["Si", 0.6051, 0.9395, 0.7377], ["O", 0.5482, 0.5751, 0.8641], ["Si", 0.9602, 0.604, 0.9314], ["Y", 0.3131, 0.2487, 0.5586], ["Y", 0.3263, 0.7798, 0.7358], ["O", 0.6039, 0.0007, 0.4666], ["O", 0.8953, 0.3097, 0.5863], ["O", 0.2991, 0.7313, 0.4904], ["O", 0.4026, 0.3801, 0.9784], ["Y", 0.9005, 0.4949, 0.8459], ["O", 0.1657, 0.0835, 0.547], ["O", 0.4225, 0.1607, 0.7006], ["Si", 0.632, 0.0788, 0.931], ["O", 0.5152, 0.3953, 0.9063], ["Si", 0.0997, 0.3007, 0.8043], ["O", 0.0906, 0.6194, 0.8076], ["O", 0.6422, 0.279, 0.472], ["O", 0.2964, 0.4445, 0.8849], ["O", 0.153, 0.3206, 0.932], ["Si", 0.0199, 0.3296, 0.5636], ["O", 0.0496, 0.5707, 0.4751], ["O", 0.7247, 0.959, 0.7078], ["O", 0.3992, 0.7017, 0.6744], ["O", 0.9655, 0.8604, 0.7078], ["O", 0.5865, 0.5573, 0.7639], ["O", 0.658, 0.8448, 0.77], ["O", 0.0537, 0.5159, 0.9061], ["Si", 0.4261, 0.9582, 0.5794], ["O", 0.7209, 0.0981, 0.8912], ["O", 0.0071, 0.4589, 0.5429], ["O", 0.8475, 0.5345, 0.9501], ["O", 0.4246, 0.7662, 0.804], ["O", 0.0212, 0.7057, 0.624], ["Y", 0.5906, 0.6681, 0.6998], ["O", 0.1323, 0.8748, 0.5827], ["O", 0.3809, 0.8791, 0.6205], ["O", 0.7518, 0.11, 0.5775], ["Si", 0.6308, 0.4416, 0.7362], ["Si", 0.5855, 0.4351, 0.8624], ["O", 0.6498, 0.6601, 0.4522], ["O", 0.4153, 0.7725, 0.9123], ["Si", 0.7768, 0.0874, 0.693], ["Si", 0.5054, 0.3248, 0.4798], ["O", 0.4817, 0.3512, 0.838], ["Y", 0.3198, 0.0402, 0.661], ["O", 0.3954, 0.0872, 0.5958], ["O", 0.6753, 0.7084, 0.5635], ["Si", 0.1042, 0.7629, 0.8115], ["O", 0.1046, 0.8249, 0.7666], ["O", 0.251, 0.6893, 0.607], ["O", 0.9812, 0.8078, 0.8324], ["Y", 0.8529, 0.8281, 0.7709], ["Si", 0.0987, 0.5479, 0.5204], ["O", 0.3821, 0.9688, 0.8544], ["Y", 0.1635, 0.142, 0.9139], ["O", 0.8133, 0.893, 0.6149]]}, "structure_after_r2scan": {"lattice_angstrom": [[11.336, 0.0, 0.0], [0.0, 11.336, 0.0], [0.0, 0.0, 32.987]], "sites_fractional": [["Ga", 0.9397, 0.0097, 0.4406], ["Ga", 0.2689, 0.2474, 0.4364], ["Ga", 0.9695, 0.4726, 0.4363], ["Ga", 0.2627, 0.7743, 0.4299], ["Ga", 0.5007, 0.9847, 0.4229], ["Ga", 0.7469, 0.2913, 0.4243], ["Ga", 0.547, 0.5419, 0.4318], ["Ga", 0.7441, 0.7464, 0.4208], ["As", 0.1251, 0.3686, 0.3946], ["As", 0.3693, 0.1171, 0.3868], ["As", 0.1072, 0.8831, 0.3936], ["As", 0.3758, 0.6266, 0.3917], ["As", 0.6175, 0.3969, 0.3814], ["As", 0.8603, 0.135, 0.3873], ["As", 0.6216, 0.8693, 0.3782], ["As", 0.8826, 0.6182, 0.3871], ["Ga", 0.0036, 0.2506, 0.3463], ["Ga", 0.2418, 0.9918, 0.3455], ["Ga", 0.0056, 0.75, 0.3458], ["Ga", 0.2465, 0.4966, 0.3478], ["Ga", 0.495, 0.2484, 0.3448], ["Ga", 0.7502, 0.0025, 0.3422], ["Ga", 0.4911, 0.7424, 0.342], ["Ga", 0.7562, 0.507, 0.3417], ["As", 0.125, 0.125, 0.3007], ["As", 0.375, 0.375, 0.3007], ["As", 0.125, 0.625, 0.3007], ["As", 0.375, 0.875, 0.3007], ["As", 0.625, 0.125, 0.3007], ["As", 0.875, 0.375, 0.3007], ["As", 0.625, 0.625, 0.3007], ["As", 0.875, 0.875, 0.3007], ["Ga", 0.0, 0.0, 0.2577], ["Ga", 0.25, 0.25, 0.2577], ["Ga", 0.0, 0.5, 0.2577], ["Ga", 0.25, 0.75, 0.2577], ["Ga", 0.5, 0.0, 0.2577], ["Ga", 0.75, 0.25, 0.2577], ["Ga", 0.5, 0.5, 0.2577], ["Ga", 0.75, 0.75, 0.2577], ["As", 0.125, 0.375, 0.2148], ["As", 0.375, 0.125, 0.2148], ["As", 0.125, 0.875, 0.2148], ["As", 0.375, 0.625, 0.2148], ["As", 0.625, 0.375, 0.2148], ["As", 0.875, 0.125, 0.2148], ["As", 0.625, 0.875, 0.2148], ["As", 0.875, 0.625, 0.2148], ["Ga", 0.0, 0.25, 0.1718], ["Ga", 0.25, 0.0, 0.1718], ["Ga", 0.0, 0.75, 0.1718], ["Ga", 0.25, 0.5, 0.1718], ["Ga", 0.5, 0.25, 0.1718], ["Ga", 0.75, 0.0, 0.1718], ["Ga", 0.5, 0.75, 0.1718], ["Ga", 0.75, 0.5, 0.1718], ["As", 0.125, 0.125, 0.1289], ["As", 0.375, 0.375, 0.1289], ["As", 0.125, 0.625, 0.1289], ["As", 0.375, 0.875, 0.1289], ["As", 0.625, 0.125, 0.1289], ["As", 0.875, 0.375, 0.1289], ["As", 0.625, 0.625, 0.1289], ["As", 0.875, 0.875, 0.1289], ["Ga", 0.0057, 0.9959, 0.0854], ["Ga", 0.2555, 0.2454, 0.0857], ["Ga", 0.9935, 0.5035, 0.0853], ["Ga", 0.2501, 0.7494, 0.0861], ["Ga", 0.498, 0.0039, 0.0849], ["Ga", 0.7475, 0.2576, 0.0846], ["Ga", 0.504, 0.4962, 0.0843], ["Ga", 0.7524, 0.7483, 0.0884], ["As", 0.1276, 0.3768, 0.0432], ["As", 0.3799, 0.1291, 0.0385], ["As", 0.132, 0.8708, 0.0406], ["As", 0.3713, 0.6211, 0.0439], ["As", 0.6324, 0.3831, 0.0363], ["As", 0.8757, 0.1274, 0.0438], ["As", 0.6318, 0.8747, 0.0464], ["As", 0.8656, 0.6284, 0.0421], ["Ga", 0.0399, 0.2142, 0.0089], ["Ga", 0.2504, 0.0014, 0.9972], ["Ga", 0.9793, 0.7683, 0.002], ["Ga", 0.2729, 0.4717, 0.0011], ["Ga", 0.4898, 0.2737, 0.9946], ["Ga", 0.7805, 0.9714, 0.0062], ["Ga", 0.5093, 0.7453, 0.0071], ["Ga", 0.718, 0.5481, 0.9923], ["O", 0.6652, 0.3477, 0.5529], ["Si", 0.3806, 0.843, 0.4972], ["O", 0.3484, 0.9247, 0.5361], ["Si", 0.1462, 0.4452, 0.9181], ["O", 0.456, 0.2464, 0.5164], ["O", 0.7171, 0.7822, 0.8351], ["Si", 0.3994, 0.8932, 0.9367], ["Si", 0.3485, 0.722, 0.6265], ["O", 0.1754, 0.8038, 0.8314], ["O", 0.4163, 0.3115, 0.4405], ["O", 0.5556, 0.1902, 0.9519], ["O", 0.4176, 0.8649, 0.9851], ["O", 0.7394, 0.4377, 0.74], ["O", 0.2217, 0.5001, 0.5137], ["O", 0.5353, 0.2853, 0.6113], ["O", 0.5088, 0.468, 0.4829], ["O", 0.5021, 0.7751, 0.5116], ["O", 0.0029, 0.2283, 0.5218], ["O", 0.2792, 0.9781, 0.9404], ["Si", 0.7309, 0.9657, 0.4792], ["O", 0.6702, 0.4131, 0.8483], ["O", 0.1138, 0.402, 0.7745], ["O", 0.7718, 0.6676, 0.7174], ["O", 0.7181, 0.8833, 0.5194], ["Y", 0.3185, 0.1226, 0.8126], ["O", 0.1893, 0.6092, 0.7413], ["O", 0.5803, 0.6295, 0.9718], ["O", 0.6148, 0.5027, 0.6031], ["O", 0.7309, 0.0271, 0.9543], ["O", 0.9597, 0.5351, 0.7366], ["Y", 0.4257, 0.5812, 0.9284], ["O", 0.818, 0.0779, 0.4831], ["Si", 0.5957, 0.6416, 0.6025], ["Si", 0.5183, 0.1907, 0.7177], ["O", 0.3082, 0.203, 0.8799], ["O", 0.4481, 0.8921, 0.7079], ["Y", 0.7263, 0.262, 0.6133], ["O", 0.042, 0.0407, 0.7354], ["O", 0.5365, 0.3134, 0.7431], ["O", 0.5481, 0.9094, 0.574], ["O", 0.854, 0.9985, 0.7798], ["O", 0.8901, 0.8849, 0.9825], ["O", 0.959, 0.0407, 0.5862], ["Si", 0.8176, 0.0318, 0.9106], ["O", 0.1308, 0.1133, 0.9806], ["O", 0.7967, 0.0904, 0.6433], ["O", 0.8636, 0.6628, 0.8862], ["Y", 0.8461, 0.7625, 0.6512], ["Si", 0.8225, 0.0221, 0.5978], ["O", 0.1545, 0.2059, 0.8165], ["Si", 0.0854, 0.5375, 0.7623], ["O", 0.0849, 0.6675, 0.5452], ["O", 0.8056, 0.6021, 0.792], ["O", 0.8307, 0.8968, 0.8941], ["O", 0.2729, 0.953, 0.7765], ["Si", 0.611, 0.8205, 0.5418], ["O", 0.4221, 0.431, 0.5637], ["Si", 0.1059, 0.1348, 0.5066], ["O", 0.9579, 0.2213, 0.7749], ["Si", 0.82, 0.5561, 0.7454], ["Si", 0.8324, 0.7893, 0.8633], ["O", 0.2177, 0.2085, 0.4888], ["O", 0.4518, 0.6658, 0.597], ["Si", 0.0975, 0.0096, 0.5882], ["O", 0.8149, 0.8847, 0.448], ["O", 0.149, 0.3067, 0.5797], ["Y", 0.385, 0.5723, 0.5218], ["O", 0.1726, 0.8842, 0.6976], ["O", 0.63, 0.1809, 0.6852], ["Si", 0.0975, 0.7282, 0.5891], ["O", 0.2224, 0.5292, 0.9495], ["O", 0.1553, 0.0552, 0.6294], ["O", 0.541, 0.076, 0.7503], ["O", 0.862, 0.3617, 0.4565], ["O", 0.9749, 0.3585, 0.8361], ["Si", 0.5504, 0.3903, 0.5793], ["O", 0.0595, 0.037, 0.4758], ["Si", 0.0495, 0.9041, 0.7216], ["Si", 0.9215, 0.0988, 0.7546], ["O", 0.5134, 0.9741, 0.9218], ["O", 0.0064, 0.6892, 0.9543], ["O", 0.3798, 0.9007, 0.452], ["Si", 0.3497, 0.3362, 0.8754], ["Y", 0.7954, 0.2506, 0.5164], ["O", 0.9426, 0.0942, 0.9115], ["Si", 0.2971, 0.8717, 0.8166], ["O", 0.5657, 0.4931, 0.6904], ["O", 0.6501, 0.7014, 0.6426], ["Y", 0.5552, 0.6923, 0.812], ["O", 0.8339, 0.1373, 0.7179], ["Si", 0.5615, 0.9424, 0.7315], ["O", 0.5053, 0.5726, 0.8617], ["Si", 0.9288, 0.6027, 0.9283], ["Y", 0.3231, 0.2424, 0.5619], ["Y", 0.2872, 0.769, 0.7321], ["O", 0.5999, 0.0013, 0.466], ["O", 0.8964, 0.3059, 0.5846], ["O", 0.2903, 0.7349, 0.4875], ["O", 0.3984, 0.3986, 0.977], ["Y", 0.8488, 0.4856, 0.8453], ["O", 0.159, 0.0768, 0.5488], ["O", 0.3934, 0.1647, 0.6981], ["Si", 0.6079, 0.0783, 0.9295], ["O", 0.4683, 0.3886, 0.9008], ["Si", 0.0525, 0.2958, 0.8016], ["O", 0.0526, 0.6138, 0.8049], ["O", 0.642, 0.2715, 0.4691], ["O", 0.2448, 0.4341, 0.8805], ["O", 0.1174, 0.3146, 0.9335], ["Si", 0.0209, 0.326, 0.5615], ["O", 0.0332, 0.5747, 0.4726], ["O", 0.6792, 0.9586, 0.7009], ["O", 0.3751, 0.695, 0.6735], ["O", 0.9251, 0.8623, 0.7025], ["O", 0.5507, 0.5583, 0.7634], ["O", 0.6095, 0.8318, 0.7593], ["O", 0.0207, 0.5111, 0.9047], ["Si", 0.412, 0.9495, 0.5799], ["O", 0.6983, 0.0957, 0.89], ["O", 0.0037, 0.4525, 0.5391], ["O", 0.8199, 0.5304, 0.9479], ["O", 0.3827, 0.7669, 0.7988], ["O", 0.9931, 0.7002, 0.6202], ["Y", 0.5649, 0.6753, 0.7004], ["O", 0.115, 0.869, 0.5821], ["O", 0.3604, 0.8668, 0.6184], ["O", 0.7471, 0.1126, 0.57], ["Si", 0.5938, 0.4444, 0.7348], ["Si", 0.5346, 0.4314, 0.857], ["O", 0.6439, 0.656, 0.4498], ["O", 0.3962, 0.7656, 0.9148], ["Si", 0.7383, 0.0853, 0.688], ["Si", 0.5059, 0.3178, 0.4786], ["O", 0.4282, 0.3533, 0.8322], ["Y", 0.3061, 0.0247, 0.6636], ["O", 0.3855, 0.077, 0.5979], ["O", 0.6548, 0.6995, 0.5626], ["Si", 0.061, 0.7567, 0.8083], ["O", 0.0519, 0.8145, 0.7628], ["O", 0.2248, 0.6803, 0.6082], ["O", 0.9395, 0.8035, 0.8295], ["Y", 0.8114, 0.8219, 0.7681], ["Si", 0.088, 0.5489, 0.5169], ["O", 0.3391, 0.967, 0.8495], ["Y", 0.1364, 0.1324, 0.9151], ["O", 0.7932, 0.8888, 0.6075]]}, "definitions": "The barrier for holes is the channel's valence edge less the insulator's, and that for electrons is the insulator's conduction edge less the channel's. By our own rule, the glass's valence edge passes over one filled level for every 20 anions, which in oxides usually puts it 0.2 to 0.7 eV under the highest, and with nitrogen can put it further. Its conduction edge passes over up to as many empty levels that are spread over fewer than ten atoms.", "run_times": ["r²SCAN and HSE06 on the channel's crystal in our DFT code (8 atoms): 46 s on 16 vCPUs (Intel Xeon).", "melt, quench and vibrations of the glass with PET-MAD, 6 runs (114 atoms): 1,018 to 1,078 s each on 4 vCPUs (Intel Xeon).", "r²SCAN relaxation of the glass in our DFT code, 6 runs (114 atoms): 362 to 572 s each on 16 vCPUs (AMD EPYC, Intel Xeon).", "levels of the glass in our DFT code, once with HSE06 and twice with dielectric-dependent PBE0, 6 runs (114 atoms): 192 to 746 s each on 16 vCPUs (AMD EPYC, Intel Xeon).", "melt and quench of the insulator on the channel with PET-MAD, 10 runs (234 atoms): 440 to 1,219 s each on 16 vCPUs (AMD EPYC, Intel Xeon).", "r²SCAN relaxation of the stack in our DFT code, 10 runs (234 atoms): 242 to 496 s each on 16 vCPUs (AMD EPYC, Intel Xeon)."]}